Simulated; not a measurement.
{"property": "hyperfine couplings of a paramagnetic defect, as ESR and ENDOR would see them", "host": "α-quartz SiO₂", "formula": "SiO2", "defect": "F on a site of O next to Ge on a site of Si", "symbol": "F_O–Ge_Si", "charge": 0, "spin_S": "1/2", "method": "Every coupling is calculated by DFT, and not measured, in the plane-wave PAW program VASP 6.6.1 (a patched build), with the tensors as in Szász, Hornos, Marsman and Gali (Phys. Rev. B 88, 075202). Each is under its method's name: the screened hybrid HSE06; DD-PBE0, an unscreened hybrid with a share of 1/ε∞ = 0.417 of exact exchange (with ε∞ from r²SCAN in our DFT code); the meta-GGA r²SCAN; or the GGA PBEsol. With less exact exchange a trapped carrier tends to spread further. The cell has 144 sites, on r²SCAN's lattice from our DFT code, with the Γ point alone, a cutoff of 400 eV and the PAW files F, Ge_d_GW, O and Si_GW. The starting structure and the spin came from an earlier search over sites, shapes and spins, in r²SCAN and HSE06 in our DFT code. HSE06 relaxed it at that spin, aiming at forces under 0.05 eV/Å. Each method was then made self-consistent at that one structure and spin, from HSE06's orbitals. The contact term includes VASP's perturbative term for the core's polarisation at F and O, which VASP finds with a GGA's potential in every method. It leaves out the frozen core's polarisation at Ge and Si. The calculation is scalar-relativistic, with no spin–orbit coupling, and so has no g shift and no orbital term. It has no vibrations either. Nuclear spins, moments and abundances are from EasySpin's table, after Stone (IAEA INDC(NDS)-0658 and 0650).", "lab_check": "For nuclei other than transition-metal guests' own, the method passed its check against 73 measured couplings of 45 centres: HSE06's median error in a coupling's size was 7%, with 65 within 30%. DD-PBE0's was 7%, r²SCAN's 10% and PBEsol's 19%. HSE06's median error in 16 measured quadrupole couplings' sizes was 8%, and 58 of 71 centres had the point group of their source's model. Signs weren't checked, and many of the measured values were read from abstracts or from others' tables. Another 8 measured centres have no finished calculation.", "known_error": "In tests in HSE06 on a few centres, the largest coupling of the atom with the most spin changed by up to 7% in a cell twice as large (5 centres, in SiC, AlN, Si₃N₄ and HfO₂), by up to 3% with a higher cutoff and finer grids (9 centres), and by under 1% when relaxed further (10). In the first two of those tests, weaker couplings changed by up to 11% and 6%. All of those were at the Γ point. For five more centres in smaller cells of InGaZnO₄, In₂O₃ and ZnO, three of them at a mean-value point, the higher cutoff and finer grids changed none by over 4%. In narrower gaps the spin reaches further, and the errors are larger: for Se⁺ in Si, in PBEsol, 512 sites on a mesh changed the nearest Si's coupling by about 20%, and a weaker one by over a factor of two. Each PAW file was tested on a few small radicals or free ions, against all-electron X2C in PySCF in the same functional, with the coupling's operator by our own code. Each isotope below has VASP's error in a for the worst test with s-like spin, and for the worst with pure p or d spin, whose a comes from polarisation alone, where there was such a test. Those errors are percentages of the all-electron HSE06 value, and a positive one lies on the side away from zero. With p or d spin, much of r²SCAN's and PBEsol's difference from HSE06 in a is this error in the core's treatment, so b and the atoms' spins compare the functionals more fairly. The field gradients weren't tested in that way. Quadrupole couplings of B, Zn, Ga, Ge and In may be somewhat off. Searching 61 defects again, with three times the random moves, found a lower state at 7 of their 183 stable charges (4%).", "definitions": "Couplings are for H = S·A·I, with the state's whole spin S, and include the sign of the isotope's magnetic moment. The isotropic part a is the contact term. The axial part b is half of the dipolar principal value of largest size, so an axial tensor has a + 2b along its axis and a − b across it. At g = 2, 28.0 MHz splits a line by 1 mT. Vzz is the electric field gradient's principal value of largest size, and η is |Vxx − Vyy|/|Vzz|. In the methods other than HSE06, b and Vzz are from the principal values whose axes lie nearest to HSE06's. An atom's spin is the net spin, in electrons, of all the space that is nearer to it than to any other atom, so a vacancy's is shared among its neighbours. The parts by angular momentum are those within its PAW sphere, which misses much of a diffuse orbital and can take in some of a neighbour's. Places are in Å from the defect's middle. They and the axes are in the Cartesian frame of the primitive cell below. A small v is a vacancy.", "structure_in_HSE06": {"in_words": "One F lies 0.32 Å from a 2-fold site of O, with 1 Si at 1.58 Å. One Ge lies between the sites, with 3 O at 1.75 to 1.77 Å. A 4-fold site of Si is empty, 1.87 Å from the F and 1.08 Å from the Ge. Those two atoms are 2.93 Å apart.", "atoms_as_element_x_y_z_spin": ["F -0.98 0.70 -1.05 0.00", "Ge 0.83 -0.64 0.83 0.54", "Si -2.38 0.27 -1.63 0.00", "O 0.31 0.96 1.40 0.10", "O 1.46 -0.53 -0.79 0.10", "O -0.67 -1.55 0.72 0.11"]}, "spin_on_all_atoms_by_element": {"HSE06": {"F": 0.0, "Ge": 0.54, "O": 0.45, "Si": 0.01}, "DD-PBE0": {"F": 0.0, "Ge": 0.56, "O": 0.43, "Si": 0.01}, "r²SCAN": {"F": 0.0, "Ge": 0.53, "O": 0.46, "Si": 0.01}, "PBEsol": {"F": 0.0, "Ge": 0.5, "O": 0.48, "Si": 0.02}}, "isotopes": {"⁷³Ge": {"I": "9/2", "γ/2π_MHz/T": -1.49, "Q_barn": -0.19, "natural_abundance_percent": 7.73, "tests_on_radicals": {"with s-like spin": {"all_electron_a_in_HSE06_MHz": -209, "VASP's_error_percent": {"HSE06": -3, "r²SCAN": -4, "PBEsol": 0}}, "with pure p spin": {"all_electron_a_in_HSE06_MHz": -60.2, "VASP's_error_percent": {"HSE06": -12, "r²SCAN": -18, "PBEsol": 1}}, "VASP's_error_in_b_in_HSE06_percent": -1}}, "¹⁹F": {"I": "1/2", "γ/2π_MHz/T": 40.078, "natural_abundance_percent": 100.0, "tests_on_radicals": {"with s-like spin": {"all_electron_a_in_HSE06_MHz": 999, "VASP's_error_percent": {"HSE06": -1, "r²SCAN": 7, "PBEsol": 0}}, "with pure p spin": {"all_electron_a_in_HSE06_MHz": 153, "VASP's_error_percent": {"HSE06": 32, "r²SCAN": 205, "PBEsol": 59}}, "VASP's_error_in_b_in_HSE06_percent": 1}}, "¹⁷O": {"I": "5/2", "γ/2π_MHz/T": -5.774, "Q_barn": -0.0256, "natural_abundance_percent": 0.038, "tests_on_radicals": {"with s-like spin": {"all_electron_a_in_HSE06_MHz": -275, "VASP's_error_percent": {"HSE06": 3, "r²SCAN": 15, "PBEsol": 6}}, "with pure p spin": {"all_electron_a_in_HSE06_MHz": -58.8, "VASP's_error_percent": {"HSE06": 5, "r²SCAN": 69, "PBEsol": 19}}, "VASP's_error_in_b_in_HSE06_percent": 2}}, "²⁹Si": {"I": "1/2", "γ/2π_MHz/T": -8.465, "natural_abundance_percent": 4.6832, "tests_on_radicals": {"with s-like spin": {"all_electron_a_in_HSE06_MHz": -416, "VASP's_error_percent": {"HSE06": 1, "r²SCAN": -5, "PBEsol": 2}}, "with pure p spin": {"all_electron_a_in_HSE06_MHz": -145, "VASP's_error_percent": {"HSE06": 3, "r²SCAN": -15, "PBEsol": 8}}, "VASP's_error_in_b_in_HSE06_percent": -1}}}, "about_the_shells": "No symmetry was imposed on the runs. The approximate point group has those of the crystal's operations that keep the nearby atoms within 0.07 Å (0.2 Å in a flexible network, if its bonds match), and the main spins and their couplings within 15%, in HSE06 or on a mesh if one was run. Spins and tensors are averaged over it, since the supercell and its k-point often have less symmetry than the defect. Where they split like nuclei by more than that, the group found is too low. A shell is the nuclei of one element that lie about as far from the defect's middle and whose principal values match within about 5% of the largest, by symmetry or by chance. Its values are their mean, and its place, neighbours and axis are those of one of them. Only the defect's own atoms, those with the most spin and the most strongly coupled are given, and none that lies nearly as close to the defect's image in the next cell. The values are for one frozen structure, whose spin can be gathered on fewer atoms than ESR finds. A real centre that hops or tunnels between like distortions shows their average, and one on another of the host's sites may differ.", "approximate_point_group": "C1", "shells": [{"nucleus": "⁷³Ge", "count": 1, "role": "the defect's own and the one with the most spin in HSE06", "place_Å": "0.83 -0.64 0.83", "neighbours": "3 O at 1.75 to 1.77 Å", "spin_on_each_atom": {"HSE06": 0.54, "DD-PBE0": 0.559, "r²SCAN": 0.529, "PBEsol": 0.498}, "spin_in_its_sphere_in_HSE06": {"s": 0.201, "p": 0.182, "d": 0.008}, "isotropic_a_MHz": {"HSE06": -714, "DD-PBE0": -734, "r²SCAN": -706, "PBEsol": -678}, "axial_b_MHz": {"HSE06": -21.9, "DD-PBE0": -23.5, "r²SCAN": -21.2, "PBEsol": -18.8}, "principal_values_in_HSE06_MHz": [-758, -692, -692], "axis_of_b_in_HSE06": "0.67 -0.43 0.61", "quadrupole_coupling_eQVzz/h_MHz": {"HSE06": -8.28, "DD-PBE0": -9.63, "r²SCAN": -8.77, "PBEsol": -6.11}, "η_in_HSE06": 0.37}, {"nucleus": "¹⁹F", "count": 1, "role": "the defect's own", "place_Å": "-0.98 0.71 -1.05", "from_the_nearest_atom_with_the_most_spin_Å": 2.93, "neighbours": "1 Si at 1.58 Å", "spin_on_each_atom": {"HSE06": 0.001, "DD-PBE0": 0.0, "r²SCAN": 0.001, "PBEsol": 0.001}, "isotropic_a_MHz": {"HSE06": 5.42, "DD-PBE0": 3.44, "r²SCAN": 7.33, "PBEsol": 12.7}, "core's_part_of_a_in_HSE06_MHz": 0.06, "axial_b_MHz": {"HSE06": 1.44, "DD-PBE0": 1.38, "r²SCAN": 1.5, "PBEsol": 1.61}, "principal_values_in_HSE06_MHz": [8.29, 4.03, 3.92], "axis_of_b_in_HSE06": "0.63 -0.48 0.61"}, {"nucleus": "¹⁷O", "count": 1, "place_Å": "1.46 -0.53 -0.79", "from_the_nearest_atom_with_the_most_spin_Å": 1.75, "neighbours": "1 Si at 1.60 Å and 1 Ge at 1.75 Å", "spin_on_each_atom": {"HSE06": 0.102, "DD-PBE0": 0.098, "r²SCAN": 0.105, "PBEsol": 0.109}, "spin_in_its_sphere_in_HSE06": {"s": 0.009, "p": 0.081}, "isotropic_a_MHz": {"HSE06": -78.7, "DD-PBE0": -81.1, "r²SCAN": -82.5, "PBEsol": -76.4}, "core's_part_of_a_in_HSE06_MHz": 12.8, "axial_b_MHz": {"HSE06": -17.5, "DD-PBE0": -17.2, "r²SCAN": -18.2, "PBEsol": -17.6}, "principal_values_in_HSE06_MHz": [-114, -61.5, -60.9], "axis_of_b_in_HSE06": "0.21 -0.20 0.96", "quadrupole_coupling_eQVzz/h_MHz": {"HSE06": -6.21, "DD-PBE0": -6.3, "r²SCAN": -5.95, "PBEsol": -5.92}, "η_in_HSE06": 0.31}, {"nucleus": "¹⁷O", "count": 2, "place_Å": "-0.67 -1.55 0.72", "from_the_nearest_atom_with_the_most_spin_Å": 1.76, "neighbours": "1 Si at 1.62 Å and 1 Ge at 1.76 Å", "spin_on_each_atom": {"HSE06": 0.107, "DD-PBE0": 0.104, "r²SCAN": 0.11, "PBEsol": 0.114}, "spin_in_its_sphere_in_HSE06": {"s": 0.006, "p": 0.088}, "isotropic_a_MHz": {"HSE06": -50.7, "DD-PBE0": -53.1, "r²SCAN": -55.6, "PBEsol": -48.8}, "core's_part_of_a_in_HSE06_MHz": 14.8, "axial_b_MHz": {"HSE06": -19.1, "DD-PBE0": -18.8, "r²SCAN": -19.7, "PBEsol": -19.1}, "principal_values_in_HSE06_MHz": [-88.9, -31.9, -31.3], "axis_of_b_in_HSE06": "0.91 0.13 0.39", "quadrupole_coupling_eQVzz/h_MHz": {"HSE06": -5.56, "DD-PBE0": -5.64, "r²SCAN": -5.34, "PBEsol": -5.33}, "η_in_HSE06": 0.62}, {"nucleus": "¹⁷O", "count": 1, "place_Å": "2.82 -0.93 2.78", "from_the_nearest_atom_with_the_most_spin_Å": 2.8, "neighbours": "2 Si at 1.61 to 1.62 Å", "spin_on_each_atom": {"HSE06": 0.078, "DD-PBE0": 0.078, "r²SCAN": 0.079, "PBEsol": 0.08}, "spin_in_its_sphere_in_HSE06": {"s": 0.007, "p": 0.039}, "isotropic_a_MHz": {"HSE06": -62.3, "DD-PBE0": -65.0, "r²SCAN": -67.2, "PBEsol": -58.9}, "core's_part_of_a_in_HSE06_MHz": 5.79, "axial_b_MHz": {"HSE06": -8.47, "DD-PBE0": -8.43, "r²SCAN": -9.18, "PBEsol": -8.67}, "principal_values_in_HSE06_MHz": [-79.2, -53.9, -53.7], "axis_of_b_in_HSE06": "0.72 -0.09 0.68", "quadrupole_coupling_eQVzz/h_MHz": {"HSE06": -5.47, "DD-PBE0": -5.58, "r²SCAN": -5.22, "PBEsol": -5.13}, "η_in_HSE06": 0.25}, {"nucleus": "¹⁷O", "count": 1, "place_Å": "2.72 -3.19 1.44", "from_the_nearest_atom_with_the_most_spin_Å": 3.24, "neighbours": "2 Si at 1.62 Å", "spin_on_each_atom": {"HSE06": 0.023, "DD-PBE0": 0.024, "r²SCAN": 0.023, "PBEsol": 0.024}, "spin_in_its_sphere_in_HSE06": {"s": 0.001, "p": 0.008}, "isotropic_a_MHz": {"HSE06": -10.5, "DD-PBE0": -10.7, "r²SCAN": -11.7, "PBEsol": -10.3}, "core's_part_of_a_in_HSE06_MHz": 1.23, "axial_b_MHz": {"HSE06": -1.98, "DD-PBE0": -1.99, "r²SCAN": -2.2, "PBEsol": -1.94}, "principal_values_in_HSE06_MHz": [-14.4, -8.5, -8.46], "axis_of_b_in_HSE06": "-0.62 0.76 -0.21", "quadrupole_coupling_eQVzz/h_MHz": {"HSE06": -5.4, "DD-PBE0": -5.49, "r²SCAN": -5.16, "PBEsol": -5.11}, "η_in_HSE06": 0.2}, {"nucleus": "²⁹Si", "count": 1, "place_Å": "2.59 0.17 -1.67", "from_the_nearest_atom_with_the_most_spin_Å": 3.17, "neighbours": "4 O at 1.60 to 1.61 Å", "spin_on_each_atom": {"HSE06": 0.005, "DD-PBE0": 0.005, "r²SCAN": 0.005, "PBEsol": 0.007}, "spin_in_its_sphere_in_HSE06": {"s": 0.001, "p": 0.002, "d": 0.002}, "isotropic_a_MHz": {"HSE06": -6.45, "DD-PBE0": -5.04, "r²SCAN": -6.25, "PBEsol": -8.72}, "axial_b_MHz": {"HSE06": -1.32, "DD-PBE0": -1.25, "r²SCAN": -1.33, "PBEsol": -1.4}, "principal_values_in_HSE06_MHz": [-9.08, -5.38, -4.87], "axis_of_b_in_HSE06": "0.94 0.33 -0.09"}, {"nucleus": "²⁹Si", "count": 1, "place_Å": "-1.45 -2.15 2.01", "from_the_nearest_atom_with_the_most_spin_Å": 2.98, "neighbours": "4 O at 1.61 to 1.62 Å", "spin_on_each_atom": {"HSE06": 0.002, "DD-PBE0": 0.001, "r²SCAN": 0.002, "PBEsol": 0.003}, "spin_in_its_sphere_in_HSE06": {"d": 0.001}, "isotropic_a_MHz": {"HSE06": 4.47, "DD-PBE0": 5.15, "r²SCAN": 4.73, "PBEsol": 3.57}, "axial_b_MHz": {"HSE06": 0.44, "DD-PBE0": 0.4, "r²SCAN": 0.44, "PBEsol": 0.5}, "principal_values_in_HSE06_MHz": [5.35, 4.26, 3.81], "axis_of_b_in_HSE06": "-0.20 0.88 0.44"}], "agreement_between_methods": {"about": "Each is against HSE06. The overlap is 1 − Σ|s − s′|/Σ(|s| + |s′|) over all atoms, and is 1 where their spins are the same. The counts and the mean are over the shells above that have a principal value of 5 MHz or more in HSE06, and the mean is of the changes' sizes, in the principal value whose axis lies nearest to that of HSE06's largest.", "DD-PBE0": {"overlap_of_the_atoms'_spins": 0.98, "shells_with_the_same_sign_of_a": "8 of 8", "same_strongest_shell": true, "mean_change_in_the_largest_principal_value_percent": 8}, "r²SCAN": {"overlap_of_the_atoms'_spins": 0.99, "shells_with_the_same_sign_of_a": "8 of 8", "same_strongest_shell": true, "mean_change_in_the_largest_principal_value_percent": 8}, "PBEsol": {"overlap_of_the_atoms'_spins": 0.96, "shells_with_the_same_sign_of_a": "8 of 8", "same_strongest_shell": true, "mean_change_in_the_largest_principal_value_percent": 19}}, "host_crystal": {"space_group": "P3_221", "primitive_cell_Å": ["4.9192 0.0000 0.0000", "-2.4596 4.2602 0.0000", "0.0000 0.0000 5.4160"], "supercell_matrix": [[-2, 1, 0], [-2, -3, 0], [2, 1, 2]], "nearest_image_Å": 13}, "run_times": ["a rough start in PBEsol or PBEsol+U, an HSE06 relaxation, and the couplings in HSE06 and then in the three other methods, in VASP (144 atoms): 4,264 s on 16 vCPUs (Intel Xeon)."]}